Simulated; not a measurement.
{"formula": "Tl2Cu2CrSe4", "space_group": "C2/m", "property": "orbital make-up of the electronic states", "method": {"name": "r²SCAN, with Löwdin's projections of the states", "program": "our DFT code", "known_error": "In our tests on 61 crystals, our DFT code and VASP agreed within 0.05 eV on a centre and 1 point on a share nine times in ten, but another choice of orbitals often changes a share by 10 to 60% of itself, and typically moves a centre by 0.1 eV, or by 0.3 for an early metal's d and 0.7 for a metal's p."}, "notes": ["Our DFT code projects the states on free atoms' orbitals, made orthogonal by Löwdin's method, and our own script averages over energy, so counts and shares are approximate.", "A shell's centre is the mean energy of the middle 80% of its filled states, over all its element's atoms, and its marks are the means around their 10% and 90% points. Its count includes its share of the bonds, so a formally empty shell has one too.", "Energies are from the Fermi level, and states are counted down to −12 eV, or −17 for Tl 6s, Tl 6p, Cr 3d and Se 4p. A shell may have gaps between its marks, so its centre is a mean and needn't be a level. Weight in a distant band can pull a mark far out, and the centre too.", "Densities of states are of both spins, and are converged to about 5%, except beside narrow peaks and in dips. Those at the Fermi level are averaged over about 0.1 eV, so beside a steep edge they take in its tail.", "The rest of the states lies in shells that aren't named, such as most elements' outer s, or in no orbital, as between the atoms. Most metals' empty p shells aren't projected on, so their neighbours' counts and shares take in part of that weight.", "These states are calculated without spin–orbit coupling, which would split Se 4p and Tl 6p.", "The remaining notes are on the crystal's structure and ground state.", "r²SCAN can give a metal moments that are too large, or that the real one lacks, and can choose the wrong order."], "caution": "The crystal's structure or ground state is in some doubt; see the notes after the results.", "values": {"filled_shells": {"Tl 6s": {"electrons_per_atom": 1.9, "centre_eV": -4.98, "lower_mark_eV": -6.6, "upper_mark_eV": -2.0}, "Tl 6p": {"electrons_per_atom": 1.0, "centre_eV": null, "lower_mark_eV": null, "upper_mark_eV": -0.9}, "Cu 3d": {"electrons_per_atom": 9.7, "centre_eV": -2.41, "lower_mark_eV": -3.9, "upper_mark_eV": -0.9}, "Cr 3d": {"electrons_per_atom": 4.7, "centre_eV": -2.15, "lower_mark_eV": -4.4, "upper_mark_eV": -0.9}, "Se 4p": {"electrons_per_atom": 4.7, "centre_eV": -2.94, "lower_mark_eV": -5.4, "upper_mark_eV": -0.6}}, "states_at_the_fermi_level_per_eV_per_atom": 0.36, "mean_states_per_eV_per_atom_in_ranges_from_the_fermi_level": {"−1.5 to 0 eV": 0.78, "−0.3 to 0 eV": 0.47, "0 to 0.3 eV": 0.26, "0 to 1.5 eV": 0.18}, "shares_at_the_fermi_level_percent": {"Se 4p": 61, "Cu 3d": 25, "Tl 6s": 4, "Cr 3d": 4, "Tl 6p": 3, "the rest": 3}, "states_at_the_fermi_level_per_eV_per_atom_of_its_element": {"Tl 6s": 0.061, "Tl 6p": 0.044, "Cu 3d": 0.42, "Cr 3d": 0.12, "Se 4p": 0.5}}, "structure": {"cell": {"a": 14.482, "b": 3.82, "c": 7.709, "beta": 109.63}, "sites": [["Tl", "4i", 0.1312, 0, 0.559], ["Cu", "4i", 0.311, 0, 0.0129], ["Cr", "2a", 0, 0, 0], ["Se", "4i", 0.1894, 0, 0.1777], ["Se", "4i", 0.4816, 0, 0.2126]], "relaxed_in": "r²SCAN", "starting_structure": "a calculated one from the Alexandria database"}, "ground_state": {"method": "r²SCAN", "program": "our DFT code", "energy_above_hull_meV_per_atom": 21, "magnetic_order": "ferromagnetic", "kind_of_order_is_decided_in_this_method": false}, "notes_on_the_results": {"notes": ["Part of Tl 6p lies far down, among the s bands, which pull its lower mark down to −13.2 eV, and can pull its centre too, which comes out at −4.93 eV, so neither is given as a value.", "Within 1.5 eV of the Fermi level the density of states, per eV and atom and averaged over about 0.1 eV, is highest (1.03) at the lower end of that range. Within 1.5 eV of the Fermi level it is lowest (0.023) at +0.65 eV.", "The remaining notes are on the crystal's structure and ground state.", "The magnetic order is undecided, since the lowest states are too close to rank with confidence."]}, "run_times": {"this_property": ["Our DFT code, r²SCAN single point with density of states (9 atoms, 500 k-points, 2,916-point k-mesh for the density of states, spin-polarised): 3.1 min on 16 vCPUs (Intel Xeon)."]}}